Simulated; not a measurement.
{"material": "amorphous Hf₇₄Si₂₆ oxide", "family": "amorphous high-κ oxides", "design": {"base": "Hf", "second": "Si", "second_percent": 26, "third": null, "third_percent": 0, "fourth": null, "fourth_percent": 0, "nitrogen": 0}, "nominal_atomic_percent": {"Hf": 24.67, "O": 66.67, "Si": 8.67}, "method": "The learned potential PET-MAD-S 1.6 cooled 6 melts of about 102 atoms (starting temperature 4300 to 4400 K) at 94 to 98 K/ps, with its pressure corrected to DFT's, to 45% of their starting temperature, and then to 300 K in a few ps. r²SCAN+rVV10 then relaxed each glass's atoms and volume at 0 K. Springs kept the hot anions from pairing. So fast a quench leaves more disorder than a real glass has, and the composition may really crystallise or unmix. VASP then calculated the cells in r²SCAN+rVV10 at one k-point, without spin. A learned potential proposes how the ions follow a strain or a field, and directions in which it slides are pinned. That can leave one cell's modulus a fifth too high. The moduli are Voigt's averages, an upper bound. Neighbours are counted within 1.32 times the cation's usual distance to its three nearest anions, and their means are over the cations. The mean bond length averages each kind of bond's median. The formation energy is from the elements' crystals and molecules, with no correction. The electrons' responses are plain r²SCAN's. The spectrum is of independent electrons on a finer mesh, with the empty bands raised by HSE06's shift. Tauc's line is fitted where α is 30,000 to 200,000 per cm, and no gap is given where it ends well below the cells' lowest transitions. The index is at 633 nm, from ε∞ in a finite field, with that spectrum's dispersion.", "check_against_measurements": {"summary": "Against measurements on dense films and bulk glasses of oxides and oxynitrides, this method's mean error, and its root-mean-square error in a change, were: density 1% low and 5% (45 cases); Young's modulus 18% low and 21% (29 cases); index 1% high and 3% (34 cases); dielectric constant κ 3% low and 37% (76 cases); Tauc gap 13% low and 23% (31 cases, and 1 with no value). Over amorphous materials of all sorts, they were 1% high and 2% for 50 bond lengths, and 1% high and 13% for 53 coordination numbers. No formation energy or thermal conductivity was compared.", "properties": {"density": {"bar": "met", "least_change_taken_as_resolved": "12%"}, "Young's modulus": {"bar": "missed, with an error in a change of 21% (23% among films), against a bar of 11% and 64% for predicting no change", "least_change_taken_as_resolved": "26%"}, "refractive index": {"bar": "missed, with an error in a change of 4.1% among films, against a bar of 3.5% and 19% for predicting no change", "least_change_taken_as_resolved": "7%"}, "dielectric constant κ": {"bar": "missed, with an error in a change of 37% (45% among films), against a bar of 15% and 90% for predicting no change", "least_change_taken_as_resolved": "57%"}, "Tauc gap": {"bar": "missed, with an error in a change of 23%, against a bar of 9% and 39% for predicting no change", "least_change_taken_as_resolved": "26%"}, "mean bond length": {"bar": "missed, with an error in a change of 2.7% among films, against a bar of 2% and 22% for predicting no change", "least_change_taken_as_resolved": "4%"}, "mean coordination number": {"bar": "missed, with an error in a change of 13% (15% among films), against a bar of 10% and 69% for predicting no change", "least_change_taken_as_resolved": "17%"}}}, "density_g_per_cm3": {"mean": 7.425, "standard_error": 0.115, "cells": 6}, "youngs_modulus_gpa": {"mean": 124.22, "standard_error": 5.915, "cells": 6}, "refractive_index": {"mean": 1.929, "standard_error": 0.019, "cells": 4}, "static_dielectric_constant": {"mean": 14.013, "standard_error": 0.877, "cells": 4}, "tauc_gap_ev": {"mean": 5.72, "standard_error": 0.036, "cells": 4}, "mean_coordination": {"mean": 5.719, "standard_error": 0.059, "cells": 6}, "mean_bond_length_angstrom": {"mean": 2.012, "standard_error": 0.004, "cells": 6}, "formation_energy_ev_per_atom": {"mean": -3.501, "standard_error": 0.01, "cells": 6}, "neighbours": {"Hf": {"O": {"number": 6.307, "median_distance_angstrom": 2.098}}, "O": {"Hf": {"number": 2.33, "median_distance_angstrom": 2.098}, "Si": {"number": 0.53, "median_distance_angstrom": 1.632}}, "Si": {"O": {"number": 4.057, "median_distance_angstrom": 1.632}}}, "spectrum": {"note": "Near and below the gap it includes the defect states that so fast a quench leaves.", "photon_energy_ev": [4.7, 5.2, 5.7, 6.2, 6.7, 7.2, 7.7, 8.2, 8.7], "epsilon_2": [0.0, 0.0, 0.028, 0.27, 0.985, 2.227, 3.336, 4.081, 4.242]}, "notes_on_the_results": {"remarks": ["HSE06's highest filled and lowest empty levels at Γ, which may be a defect's, lie 5.66, 5.34, 5.50, 5.32 eV apart in the cells. It puts the six levels on each side of the gap 1.13 eV further apart, on average, than r²SCAN does.", "Tauc's line is fitted to the cells' mean r²SCAN spectrum of independent electrons, raised by that much, where α is 30,000 to 200,000 cm⁻¹. α first reaches 10,000 cm⁻¹ at 5.90 eV and 100,000 cm⁻¹ at 6.60 eV.", "The cells' own indices are 1.936, 1.892, 1.978, 1.910, and those cells' mean density is 7.467 g/cm³."]}, "run_times": ["melt and quench on the learned potential PET-MAD-S 1.6, 6 runs (99 to 102 atoms): 3,770 to 7,107 s each on 4 vCPUs (AMD EPYC, Intel Xeon).", "r²SCAN+rVV10 relaxation in VASP, 6 runs (99 to 102 atoms): 357 to 834 s each on 16 vCPUs (AMD EPYC, Intel Xeon).", "r²SCAN response to a field in VASP, 4 runs (99 to 102 atoms): 1,188 to 1,568 s each on 16 vCPUs (AMD EPYC, Intel Xeon).", "r²SCAN+rVV10 force constants in VASP, 4 runs (99 to 102 atoms): 499 to 598 s each on 16 vCPUs (AMD EPYC, Intel Xeon).", "r²SCAN+rVV10 elastic constants in VASP, 6 runs (99 to 102 atoms): 722 to 1,341 s each on 16 vCPUs (AMD EPYC, Intel Xeon).", "HSE06 levels in VASP, 4 runs (99 to 102 atoms): 224 to 333 s each on 16 vCPUs (AMD EPYC, Intel Xeon).", "r²SCAN optical spectrum in VASP, 4 runs (99 to 102 atoms): 424 to 1,072 s each on 16 vCPUs (AMD EPYC, Intel Xeon)."]}